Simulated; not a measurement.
{"formula": "Mg5O4(OH)2", "space_group": "P-3m1", "property": "orbital make-up of the electronic states", "method": {"name": "r²SCAN+rVV10, with Löwdin's projections of the states", "program": "our DFT code", "known_error": "In our tests on 61 crystals, our DFT code and VASP agreed within 0.05 eV on a centre and 1 point on a share nine times in ten, but another choice of orbitals often changes a share by 10 to 60% of itself, and typically moves a centre by 0.1 eV, or by 0.3 for an early metal's d and 0.7 for a metal's p."}, "notes": ["Our DFT code projects the states on free atoms' orbitals, made orthogonal by Löwdin's method, and our own script averages over energy, so counts and shares are approximate.", "A shell's centre is the mean energy of the middle 80% of its filled states, over all its element's atoms, and its marks are the means around their 10% and 90% points. Its count includes its share of the bonds, so a formally empty shell has one too.", "What a shell has below the lowest energy that is counted, as in the 2s bands of N, O and F, is left out, so its count can be short.", "Energies are from the valence-band top, and states are counted down to −12 eV. A shell may have gaps between its marks, so its centre is a mean and needn't be a level. Weight in a distant band can pull a mark far out, and the centre too.", "The shares of the highest filled and the lowest empty state are means over any states that are degenerate with them. Those within 0.3 eV can differ, since a flatter band nearby can outweigh that state.", "The remaining notes are on the crystal's structure and ground state.", "The gap in r²SCAN+rVV10 is typically 20 to 30% too narrow, by our tests."], "caution": "Some of these results are doubtful; see the notes after them.", "structure": {"cell": {"a": 3.002, "c": 14.545}, "sites": [["Mg", "1a", 0, 0, 0], ["Mg", "2d", "1/3", "2/3", 0.1659], ["Mg", "2d", "1/3", "2/3", 0.6676], ["O", "2c", 0, 0, 0.2489], ["O", "2d", "1/3", "2/3", 0.4054], ["O", "2d", "1/3", "2/3", 0.9171], ["H", "2d", "1/3", "2/3", 0.4713]], "relaxed_in": "r²SCAN+rVV10", "starting_structure": "a calculated one from the Materials Project"}, "values": {"filled_shells": {"O 2p": {"electrons_per_atom": 5.5, "centre_eV": -2.0, "lower_mark_eV": -4.8, "upper_mark_eV": -0.6}, "H 1s": {"electrons_per_atom": 0.3, "centre_eV": -6.23, "lower_mark_eV": -7.0, "upper_mark_eV": -4.4}}, "shares_within_0.3_eV_of_the_valence_band_top_percent": {"O 2p": 98, "the rest": 2}, "shares_within_0.3_eV_of_the_conduction_band_bottom_percent": {"H 1s": 32, "O 2p": 12, "the rest": 56}, "shares_of_the_highest_filled_state_percent": {"O 2p": 99, "the rest": 1}, "shares_of_the_lowest_empty_state_percent": {"H 1s": 29, "O 2p": 8, "the rest": 64}}, "ground_state": {"method": "r²SCAN+rVV10", "program": "our DFT code", "energy_above_hull_meV_per_atom": 17, "magnetic_order": "none"}, "notes_on_the_results": {"notes": ["The rest of the states lies in shells that aren't named, such as most elements' outer s, or in no orbital, as between the atoms. At the conduction-band bottom it is so large that the named shells are a poor description. Most metals' empty p shells aren't projected on, so their neighbours' counts and shares take in part of that weight."]}, "run_times": {"this_property": ["Our DFT code, r²SCAN+rVV10 single point with density of states (13 atoms, 300 k-points, 1,764-point k-mesh for the density of states): 5 s on 16 vCPUs (AMD EPYC)."]}}